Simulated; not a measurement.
{"formula": "Au5As", "space_group": "P4/mmm", "property": "relaxed structure and formation energy", "method": {"name": "r²SCAN", "program": "dft", "known_error": "On alloys and other crystals with few anions or none in our tests, it missed measured formation enthalpies by 0.05 eV per atom and volumes by 1.5% on average. Its competing phases and elements may have used any of our builds. Put on one zero, their energies agreed within 0.13 meV per atom in nine of ten, but about one magnetic run in fifty ended in another state."}, "notes": ["A learned potential took the relaxation's first steps, and DFT finished it. No distortion of lower symmetry was looked for, except any that an order of spins or orbitals brings, so the crystal may be unstable against one.", "The values with spin–orbit coupling rest on a further run, with no atom moved. All the others leave it out.", "The hull is built from a list of measured and predicted phases of these elements, in the same method. Most of those were relaxed by a learned potential and then loosely by DFT, which in a few left the potential's cell as it was.", "In our tests the cohesive energies of 22 transition metals missed by 0.4 eV per atom on average, and a compound carries its elements' errors in proportion.", "The states at the Fermi level are averaged over about 0.1 eV.", "A label such as Au1 counts that element's sites, in the structure's order.", "The formation energy is relative to fcc Au and black As (not its usual form).", "Our list of phases has no other structure of this formula, so none was compared."], "values": {"formation_energy_eV_per_atom": 0.123, "energy_above_hull_meV_per_atom": 136, "cohesive_energy_eV_per_atom": 3.21, "band_gap_eV": 0.0, "states_at_fermi_level_per_eV_per_atom": 0.29, "unenhanced_sommerfeld_coefficient_mJ_per_K2_per_mol_of_atoms": 0.68, "density_g_per_cm3": 16.41, "volume_Å3_per_atom": 17.88, "magnetic_order": "none", "formation_energy_with_spin_orbit_eV_per_atom": 0.127, "band_gap_with_spin_orbit_eV": 0.0, "states_at_fermi_level_with_spin_orbit_per_eV_per_atom": 0.3, "dimensions_of_bonding": 3, "is_polar": false, "nearest_neighbours_Å": {"As–As": 2.87, "Au–Au": 2.87}, "neighbours": {"Au1": "12 Au (4 at 2.87 and 8 at 2.94 Å) [cuboctahedron]", "Au2": "8 Au (4 at 2.87 and 4 at 2.95 Å) and 4 As at 3.03 Å", "Au3": "12 Au (4 at 2.87, 4 at 2.94 and 4 at 2.95 Å) [cuboctahedron]", "As": "4 As at 2.87 Å and 8 Au at 3.03 Å"}, "lowest_mixture_of_other_formulas": [{"formula": "Au", "share_of_atoms": 0.722}, {"formula": "Au2As3", "space_group": "C2/m", "share_of_atoms": 0.278, "formation_energy_eV_per_atom": -0.048, "structure_is_by_analogy": true}], "energy_above_that_mixture_meV_per_atom": 136}, "structure": {"cell": {"a": 2.868, "c": 13.038}, "sites": [["Au", "1a", 0, 0, 0], ["Au", "2g", 0, 0, 0.3274], ["Au", "2h", 0.5, 0.5, 0.1627], ["As", "1d", 0.5, 0.5, 0.5]], "relaxed_in": "r²SCAN", "before_relaxation": {"source": "a calculated one from the Alexandria database", "space_group": "P4/mmm", "cell": {"a": 2.927, "c": 12.848}, "sites": [["Au", "1a", 0, 0, 0], ["Au", "2g", 0, 0, 0.3315], ["Au", "2h", 0.5, 0.5, 0.1647], ["As", "1d", 0.5, 0.5, 0.5]]}}, "notes_on_the_results": {"notes": ["Through its 4 As, Au2 shares a face with 1 Au, edges with 8 Au, and corners with 8 Au (Au–As–Au 84 to 180°).", "No lower state came from starting with parallel or opposed spins."]}, "run_times": {"relaxation_and_ground_state": ["The learned potential PET-MAD, first guess at the structure, which DFT may not use (6 atoms): 17 s on 4 vCPUs (AMD EPYC).", "r²SCAN single point, 9 runs: from 4 s (6 atoms, 288 k-points, light settings) to 30 s (12 atoms, 144 k-points, spin-polarised, light settings) on 4 vCPUs, summing to 2.2 min.", "r²SCAN relaxation, 2 runs (6 atoms, 324 k-points): 8 s (6 steps) and 8 s (5 steps) on 4 vCPUs (AMD EPYC).", "r²SCAN relaxation (6 atoms, 864 k-points, 6 steps): 11 s on 16 vCPUs (Intel Xeon).", "r²SCAN single point with band energies (6 atoms, 392 k-points, bands at 213 k-points): 12 s on 4 vCPUs (AMD EPYC).", "r²SCAN single point with density of states (6 atoms, 200 k-points, 1,600-point k-mesh for the density of states): 9 s on 4 vCPUs (AMD EPYC).", "r²SCAN+SOC single point with density of states (6 atoms, 200 k-points, 1,600-point k-mesh for the density of states): 12 s on 16 vCPUs (AMD EPYC).", "Together these used 19 vCPU-minutes."]}}